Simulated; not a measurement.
{"formula": "BaMg2P2", "space_group": "P-3m1", "property": "point defect", "of": {"defect": "interstitial H"}, "method": {"name": "HSE06 supercell at one k-point, with the atoms held where r²SCAN+rVV10 left them after a search in PBEsol, and corrected for its size", "program": "VASP 6.6.1, with our DFT code for the band gap and the permittivities, and pydefect 0.10.1 for the correction", "known_error": "Hydrogen's levels were 0.09 eV from measured ones on average in eight semiconductors."}, "notes": ["Charges from +1 to −1 were calculated, in a supercell of 50 atoms whose images lie 10.7 Å apart. There, at one mean-value k-point, away from Γ, VASP relaxed ten defect structures with PBEsol, and then, with r²SCAN+rVV10, the best at each charge that the defect held. A relaxation stops, often at its first step in the second functional, once it is predicted to gain under 4 meV more in the first or 8 meV in the second, and that gain is counted. One that runs out of steps may have up to 50 meV left. The size correction (after Kumagai and Oba) uses a static permittivity of 13.3 to 15.6 by axis.", "Only its likeliest places were calculated, so a lower one may have been missed. Only the nearest neighbours are listed, so longer bonds may be left out.", "The remaining notes are on the crystal's structure and ground state.", "The gap in r²SCAN+rVV10 is typically 20 to 30% too narrow, by our tests."], "structure": {"cell": {"a": 4.354, "c": 7.581}, "sites": [["Ba", "1a", 0, 0, 0], ["Mg", "2d", "1/3", "2/3", 0.3772], ["P", "2d", "1/3", "2/3", 0.7231]], "relaxed_in": "r²SCAN+rVV10", "starting_structure": "a calculated one from the Materials Project"}, "values": {"host_band_gap_eV": 1.79, "stable_charges": [1, -1], "transition_levels": [{"charges": "+1/-1", "above_valence_band_eV": 1.09, "below_conduction_band_eV": 0.69}]}, "ground_state": {"method": "r²SCAN+rVV10", "program": "our DFT code", "energy_above_hull_meV_per_atom": 0, "magnetic_order": "none"}, "notes_on_the_results": {"notes": ["VASP then ran HSE06 on four of the defect's structures and on the perfect cell, with the atoms held. Those are the states that were stable in r²SCAN or might become so, and the hybrid hasn't tested any other charge. The valence-band top is the perfect cell's highest level, moved by r²SCAN's step from its k-point to the true top, and the gap of 1.8 eV is HSE06's by our DFT code.", "As the Fermi level rises through the gap, the defect's charge goes from +1 to −1. (+1/−1) lies 1.09 eV above the valence-band top and 0.69 eV below the conduction-band bottom. It takes more than one electron at once (negative U), and there the charge 0 lies 0.66 eV higher.", "Counting from the valence-band top, the study from r²SCAN+rVV10's energies, in the same gap, has (+1/−1) at 1.03 eV.", "At a charge of +1, it has 1 P at 1.45 Å. At a charge of −1, it has 1 Mg at 1.91 Å and 3 Ba at 2.48 to 2.51 Å."]}, "run_times": {"this_property": ["Our DFT code, r²SCAN single point, 2 runs (5 atoms): 5 s (81 k-points) and 7 s (375 k-points) on 4 vCPUs (AMD EPYC).", "Our DFT code, r²SCAN single point with band energies, 4 runs (5 atoms): from 4 s (81 k-points, bands at 12 k-points) to 7 s (81 k-points, bands at 68 k-points) on 4 vCPUs (AMD EPYC), summing to 23 s.", "Our DFT code, HSE06 single point (5 atoms, 144 k-points): 18 s on 16 vCPUs (AMD EPYC).", "Our DFT code, r²SCAN DFPT Γ-point phonons, permittivity and Born charges with their ground state (5 atoms, 144 k-points, further k-points of its own for the field's response): 20 s on 16 vCPUs (AMD EPYC).", "pydefect, finite-size charge corrections, 16 runs: 2 to 3 s each on 4 vCPUs, summing to 35 s.", "Its runs, timed or not, include those on the perfect crystal, and the semilocal search for the defect's structures."]}}